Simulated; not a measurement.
{"formula": "BaRuAl4", "space_group": "Pmma", "property": "relaxed structure and formation energy", "method": {"name": "r²SCAN", "program": "dft", "known_error": "On alloys and other crystals with few anions or none in our tests, it missed measured formation enthalpies by 0.05 eV per atom and volumes by 1.5% on average. Its competing phases and elements may have used any of our builds. Put on one zero, their energies agreed within 0.13 meV per atom in nine of ten, but about one magnetic run in fifty ended in another state."}, "notes": ["A learned potential took the relaxation's first steps, and DFT finished it. No distortion of lower symmetry was looked for, except any that an order of spins or orbitals brings, so the crystal may be unstable against one.", "The hull is built from a list of measured and predicted phases of these elements, in the same method. Most of those were relaxed by a learned potential and then loosely by DFT, which in a few left the potential's cell as it was.", "In our tests the cohesive energies of 22 transition metals missed by 0.4 eV per atom on average, and a compound carries its elements' errors in proportion.", "The states at the Fermi level are averaged over about 0.1 eV.", "A label such as Al1 counts that element's sites, in the structure's order.", "The formation energy is relative to bcc Ba, hcp Ru and fcc Al.", "Our list of phases has no other structure of this formula, so none was compared."], "values": {"formation_energy_eV_per_atom": -0.434, "energy_above_hull_meV_per_atom": 99, "cohesive_energy_eV_per_atom": 4.22, "band_gap_eV": 0.0, "states_at_fermi_level_per_eV_per_atom": 0.54, "unenhanced_sommerfeld_coefficient_mJ_per_K2_per_mol_of_atoms": 1.26, "density_g_per_cm3": 4.39, "volume_Å3_per_atom": 21.83, "magnetic_order": "none", "dimensions_of_bonding": 3, "is_polar": false, "nearest_neighbours_Å": {"Ru–Al": 2.38, "Ba–Al": 3.42}, "neighbours": {"Ba": "12 Al at 3.42 to 3.80 Å, 1 Ru at 3.45 Å and 4 Ba (2 at 4.16 and 2 at 4.29 Å)", "Ru": "8 Al (2 at 2.38, 4 at 2.58 and 2 at 2.72 Å) and 1 Ba at 3.45 Å", "Al1": "2 Ru at 2.38 Å (180° apart), 8 Al (4 at 2.88 and 4 at 2.91 Å) and 2 Ba at 3.73 Å", "Al2": "2 Ru at 2.72 Å, 8 Al (2 at 2.72, 4 at 2.91 and 2 at 2.96 Å) and 2 Ba at 3.42 Å", "Al3": "2 Ru at 2.58 Å, 5 Al at 2.72 to 2.96 Å and 4 Ba (2 at 3.54 and 2 at 3.80 Å)"}, "lowest_mixture_of_other_formulas": [{"formula": "RuAl2", "space_group": "Fddd", "share_of_atoms": 0.5, "formation_energy_eV_per_atom": -0.769, "structure_is_from": "the Materials Project"}, {"formula": "Ba21Al40", "space_group": "P31m", "share_of_atoms": 0.462, "formation_energy_eV_per_atom": -0.298, "structure_is_from": "the Materials Project"}, {"formula": "BaAl4", "space_group": "I4/mmm", "share_of_atoms": 0.038, "formation_energy_eV_per_atom": -0.28, "structure_is_from": "the Materials Project"}], "energy_above_that_mixture_meV_per_atom": 99}, "structure": {"cell": {"a": 7.949, "b": 4.164, "c": 7.914}, "sites": [["Ba", "2e", 0.25, 0, 0.3985], ["Ru", "2e", 0.25, 0, 0.8346], ["Al", "2a", 0, 0, 0], ["Al", "2f", 0.25, 0.5, 0.0556], ["Al", "4j", 0.0744, 0.5, 0.76]], "relaxed_in": "r²SCAN", "before_relaxation": {"source": "a calculated one from the Alexandria database", "space_group": "Pmma", "cell": {"a": 7.988, "b": 4.176, "c": 7.89}, "sites": [["Ba", "2e", 0.25, 0, 0.3968], ["Ru", "2e", 0.25, 0, 0.8327], ["Al", "2a", 0, 0, 0], ["Al", "2f", 0.25, 0.5, 0.055], ["Al", "4j", 0.0734, 0.5, 0.7539]]}}, "notes_on_the_results": {"notes": ["No lower state came from starting with parallel or opposed spins."]}, "run_times": {"relaxation_and_ground_state": ["The learned potential PET-MAD, first guess at the structure, which DFT may not use (12 atoms): 13 s on 4 vCPUs (Intel Xeon).", "r²SCAN single point, 5 runs (12 atoms): from 16 s (144 k-points, light settings) to 34 s (144 k-points, spin-polarised, light settings) on 4 vCPUs, summing to 2.1 min.", "r²SCAN single point, 5 runs: from 6 s (12 atoms, 350 k-points) to 12 s (24 atoms, 72 k-points, spin-polarised, light settings) on 16 vCPUs (AMD EPYC), summing to 42 s.", "r²SCAN relaxation (12 atoms, 160 k-points, 6 steps): 7 s on 16 vCPUs (AMD EPYC).", "r²SCAN single point with band energies (12 atoms, 200 k-points, bands at 174 k-points): 11 s on 16 vCPUs (AMD EPYC).", "Together these used 25 vCPU-minutes."]}}